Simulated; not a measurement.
{"film": "RuSi", "face": "CsCl-type RuSi(110)", "precursor": "RuF5", "co_reactants": ["SiH4"], "about": "A calculated cycle of thermal atomic layer deposition (ALD), in growth on one face of the film itself, so it says nothing of nucleation on another material. Its values are calculated, and use a measurement only where they say so. The precursor and the process may never have been tried, and volatility wasn't calculated. * marks an adsorbed species, (g) a gas and (s) a solid. Formulas show which atoms are joined, and no multiple bonds.", "caveat": "In rev-vdW-DF2's tests of this slab with Cl, CO and an adatom, a finer k-mesh than the energies' moved an energy of adsorption by up to 0.03 eV (1.5%), a wider cell (where the site was the same) by 0.02 eV (1.1%), and more held layers by 0.04 eV (2.2%), where the percentages are of those energies' mean size. The film is taken to be this form of the crystal, though it may grow in another, or be amorphous.", "series": ["Thermal ALD on CsCl-type RuSi(110) with SiH4, in which the metal's precursor changes", "Thermal ALD on CsCl-type RuSi(110) from RuF5, in which the co-reactant changes", "Thermal ALD from RuF5 and SiH4, in which the film or its face changes"], "conditions": "RuF5 at 10 Pa for 2 s, then SiH4 at 100 Pa for 10 s, each followed by 5 s in vacuum. Single RuF5 units are in equilibrium with larger molecules, which are taken to land as such units with no barrier. ", "method": {"slab": "The slab was cut from the crystal at rev-vdW-DF2's lattice (a = 2.931 Å), and is 6.3 Å thick, with its lowest 50% of atoms held and Ru and Si outermost. In rev-vdW-DF2 it had the lowest surface energy of 8 endings of 5 low-index faces that aren't polar, each in its smallest cell, at chemical potentials midway between those of the film's equilibria with its two neighbouring solids.", "dft": "Plane-wave PAW DFT in our DFT code. Each adsorbed fragment and each step was calculated alone on a slab about 11 to 14 Å wide. Learned potentials proposed poses and paths, and rev-vdW-DF2 gave the structures and the adsorbates' harmonic vibrations. r²SCAN+rVV10, optB88-vdW and RPBE are single points on those. optB88-vdW is close kin to rev-vdW-DF2, so their agreement shows little. RPBE has no dispersion, and can leave a molecule unbound on those structures, which acts as a false barrier to its landing, so its kinetics means little for bulky precursors.", "network": "The steps were listed by rule: the loss of each ligand, the scissions of small fragments, chosen transfers of H and of ligands, and the ways to volatile products. A step outside that list may be faster. A metal complex or silane that any of our cycles doses is taken only in the pose in which it lands, even where a step makes it on the face. Some have a form that is lower by 0.2 to about 2 eV, so such a step can be far too slow.", "rates": "Harmonic transition-state theory, on the adsorbates' own modes less a saddle's lowest, with those under 50 cm⁻¹ raised to that, and ideal gases with their full entropy. There's no tunnelling, and equivalent paths count once. Diffusion and a molecule's landing in its adsorbed state are assumed to have no barrier. An atom joins or leaves a solid, with no barrier, as a bare adatom. On a flat face a lone one usually lies well above the solid, so the last ligand may leave more easily at a real step or island. A metal atom can also do so with one of the face's O, as at a kink, and in a further run with one halogen. Either can give etching, which may or may not be real. Where DFT's layers of a compound film's own elements, or of Al or Zn, gather into islands, atoms also pass straight between those and the solids, which can speed etching as well as growth, though a step's values are a lone adatom's. Other atoms first have to leave theirs.", "simulation": "Our own mean-field rate equations, with 15 sites a nm² and nothing fitted to measurements, ran from the clean face for up to 100 cycles. Residues can go on building up for thousands, so even a growth that isn't marked as still changing may later fall, or stop. By-products never return, one with a metal, Si or B but no C or H leaves no faster than its vapour pressure in that functional allows (where it isn't also a reactant, and the calculated solids and 100 Pa of O2 can make it up; RPBE's is often many powers of ten above the others', and can give false etching), and the face keeps its structure. In a cycle, residues stay on top and block the face, and a solid that their chemical potentials favour is only noted. The precursor was also run by itself, on the steps that all its cycles on this face share, and once more with its metal's carbides, nitrides, oxides and phosphides free to grow and one atomic layer of the film within reach. Any carbon of its own can also become graphite, with no barrier, in a third such run, and in no other. In those three its own O, and its N except on a nitride, are crowded as its other fragments are. No other solid has a surface of its own, so the model can miss the growth of an oxide that ends a real window. The cycles ended sooner only where they repeated exactly, or were very slow to integrate. Any others are marked as still changing if their deposit varied by over 5% plus 0.005 atoms a nm² in the last 30, unless they swing. A swing's mean can depend on the time steps. The metal and each calculated compound of the film's two elements can grow, with no barrier to nucleation or to mixing, though a bare metal atom reaches a compound only through its pure solid, and one atomic layer of the earlier film can react in each cycle, or in the whole of a reactant's run by itself. Many windows rest on that depth. Si or B that nothing takes up stays adsorbed, so its dose limits itself by assumption. Bare foreign adatoms that are under 1e-20 a site name no solid, unless the face also holds islands of them, or bare carbon chains. A gas whose solids weren't calculated is assumed to have another halide's vapour pressure: RuF3 takes RhF3's and RuF4 takes RhF4's. In rev-vdW-DF2 at 300 °C, 37 pairs of one metal's like chlorides, bromides and iodides, of which at least one was under 100 Pa, differed by a mean 0.8 powers of ten (6% of the free energy of vaporisation), and Mo's and Rh's fluorides by up to 4.", "crowding": "A fragment's binding weakens as in DFT's layers of it, or of one with the same two or more atoms other than H, and steeply beyond the densest, which a small cell can make too sharp for a large ligand. Any other, and NH3, is raised by the layer's spreading pressure times its van der Waals footprint, and if it's volatile by at most its binding. Any attraction in DFT's layers is left out, unless single atoms gather into islands. A gas with a calculated vapour pressure counts as volatile above 1e-4 Pa, a sharp switch that can itself start or stop the growth. Only this cycle's own layers lend their curves, so another cycle on this face may crowd the same fragment differently. A molecule that may lie on top of the layer takes almost no room, so one that evaporates slowly can pile up past a layer. A metal complex's saddle is raised as its reactants are, and any other by the mean of its two sides. There are no hydrogen bonds between unlike species, so NH3 and H2O are hindered too much. In 5678 of our rev-vdW-DF2 calculations of a fragment or a saddle in a layer of another, made after this rule was chosen, the mean rise was 0.52 eV, and 0.80 eV by this rule, whose mean error was 0.50 eV (77% of the rises' mean size). 40% of those layers were of O, CO, Cl or F, and 75% on pure metals. A full layer can jam, since a step's products need their whole size in it, which can give a false lack of growth. Growth can be very sensitive to those sizes: making one residue 7% smaller cut one cycle's a hundredfold, and giving fragments that differ only in H their own sizes, in place of one, moved some onsets by over 200 K, in several functionals alike. The model also assumes that H crowds only H, that bare metal atoms crowd only each other, that a co-reactant's own O, N, halogen, Si, B, Al or Zn species crowd only each other (but for O beside a halide or oxide precursor), and that all the rest crowd each other. In DFT's layers those groups do crowd each other. The assumption stands in for a real layer's defects and for reactions on top of it, so the groups' amounts can add up to more than a real face holds. One further run has a single group."}, "checks_against_measurements": ["This model missed our pass mark against published processes (70% of each outcome right, and temperatures within 50 K, better than guessing their median and 75% in order). So did an earlier version, whose cases guided its changes. It ran at its own doses, on flat faces, and is fitted to no case, but wasn't built blind to any. Growth counted, self-limited or not, at any temperature that the paper tried, unless one foreign solid stayed favoured. The figures are rev-vdW-DF2's. Its new cases are too few for a pass. Of 6 processes that grew the metal, it grew it in 3, but all of those are just old cases with one more dose. In 6 that grew an oxide or a nitride, it grew no metal, but nothing else either. For 7 precursors, its temperatures of decomposition were a mean 219 K from the published ones (42% of the absolute temperature; +162 K with its sign), or 120 K (23%; +40 K) if their carbon can become graphite, against 85 K for guessing their median. Many of the published ones are only upper bounds, and one is disputed. On the old cases, which are no test of the changes, it grew the metal in 19 of the 24 that did (RPBE in 4, and rev-vdW-DF2 in 2 if every adsorbate crowds every other), and wrongly in 3 of the 11 that didn't. It was off by 78 K (16%; +58 K) in 18 lowest reported temperatures of growth, against 47 K for guessing, and by 267 K (50%; +255 K) in 8 of decomposition, or 126 K (24%; +37 K) with graphite, against 86 K. Temperatures outside 50 to 650 °C count as those ends, and without graphite 9 of the 15 precursors didn't decompose below 650 °C. Most of the processes that grew the metal burn the ligands of Ru, Rh or Ir, and none confirms the model's growth from a chloride, or of a silicide or an aluminide.", "Against the tabulated enthalpies of 26 whole reactions of 12 precursors (halides, carbonyls and RuO₄), for each molecule of precursor, the mean absolute error was 1.57 eV (47% of the mean size) in rev-vdW-DF2, 1.59 (47%) in r²SCAN+rVV10, 1.94 (57%) in optB88-vdW and 1.76 (52%) in RPBE. Every one was too far uphill in every method, so the methods' spread doesn't show this error. VASP repeated three of them in all but RPBE, and was a further 0.05 to 0.36 eV uphill (2% to 13% of the error). In rev-vdW-DF2, 93 differences between them of over 0.3 eV (5.1 on average) were 15% off, and 95% had the right sign. So rev-vdW-DF2 missed our pass mark (0.5 eV and 15%). For 3 that burn two precursors' ligands, the mean absolute error was 5.53 eV (8.9% of the mean size) in rev-vdW-DF2, 4.46 (7.1%) in r²SCAN+rVV10, 5.67 (9.1%) in optB88-vdW and 4.88 (7.8%) in RPBE. So rev-vdW-DF2 missed our pass mark (the same).", "Against 15 barriers of small molecules on Ru, Rh, Ir and NiAl, derived from measurements (three are those of functionals that match molecular beams, one of them RPBE), the mean absolute error was 0.41 eV (46% of the mean size) in rev-vdW-DF2, 0.50 (55%) in r²SCAN+rVV10, 0.35 (39%) in optB88-vdW and 0.16 (18%) in RPBE. On average rev-vdW-DF2 put the 7 from the gas 0.56 eV (77%) too low, the 5 splittings on the surface 0.29 eV (31%) too low and the 3 recombinations 0.28 eV (22%) too high. In rev-vdW-DF2, 29 differences between them of over 0.2 eV (0.87 on average) were 58% off, and 86% had the right sign. So rev-vdW-DF2 missed our pass mark (0.2 eV and 25%, with differences under 50% off and 85% right in sign). RPBE met it. Trends between faces are barely tested. No measured case had a halogen, a precursor or a large ligand, or was on Mo or a silicide.", "Against 9 binding energies of H, O and small molecules on Ru, Rh and Ir, derived from measurements, the mean absolute error was 0.33 eV (29% of the mean size) in rev-vdW-DF2, 0.49 (43%) in r²SCAN+rVV10, 0.33 (29%) in optB88-vdW and 0.29 (25%) in RPBE. In rev-vdW-DF2, all of them were too strong. RPBE's error is mostly that of NH₃ and two alkanes, which it binds too weakly or not at all. In rev-vdW-DF2, 7 differences between them of over 0.2 eV (0.61 on average) were 25% off, and 100% had the right sign. So rev-vdW-DF2 missed our pass mark (0.2 eV and 25%, with differences under 50% off and 85% right in sign). Trends between faces are barely tested. No measured case had a halogen, a precursor or a large ligand, or was on Mo or a compound."], "this_network": {"fragments": 26, "steps": {"with a saddle": 31, "with no saddle on their lowest proposed path": 1, "with an estimated top": 1, "dropped, since a fragment of theirs falls apart by itself": 1, "left out for want of a value": 1}, "layers": 7, "left_out": ["RuF5* + H* → RuF4* + HF*"]}, "how_steps_are_given": "All are for the bare face, and count from reactants that lie apart, so crowding changes them. A rate is the constant times each reactant's coverage, and a landing's is for one site at its dose's pressure. The lists of fastest steps rank only scissions, chosen transfers and desorption, and not additions or most other reverse steps, which may be faster.", "cycle": {"simulation": "rev-vdW-DF2's at 225 °C", "outcome": "self-limited growth, off the film's composition; a dose converts or removes nearly all of the main solid within reach, so the amounts may depend on that assumed depth", "its last cycle's balance for each Ru atom, to two figures, without traces but with side reactions, which an endless supply of gas can make huge": "2.7 [RuF5]2(g) + 0.11 RuF5(g) + 4.1 SiH4(g) → 0.5 Ru2Si3(s) + 4.5 RuF4(g) + 1.9 SiF4(g) + 0.45 SiHF3(g) + 0.07 SiH2F2(g) + 0.21 SiF2(g) + 8 H2(g)", "doubt": "For its gases to leave at 225 °C, the model's crowding has to weaken their binding: RuF4's by at least 1.7 eV. On a real face they may stay, or react in another way.", "route": "One closed route along that cycle's net flows, for one unit of Ru2Si3. Others run beside it, so its net reaction needn't be the balance.", "net": {"reaction": "[RuF5]2(g) + 11/2 SiH4(g) → Ru2Si3(s) + 5/2 SiF4(g) + 11 H2(g)", "electronic energy, and free energy at 200, 300 and 400 °C with each gas at 1 bar, in eV": {"rev-vdW-DF2": [-23.43, -27.19, -27.9, -28.64], "r²SCAN+rVV10": [-23.44, -27.2, -27.91, -28.65], "optB88-vdW": [-22.62, -26.38, -27.09, -27.83], "RPBE": [-21.64, -25.4, -26.11, -26.85]}, "by_other_methods": {"about": "Enthalpy at 298 K, partly from measurement. The gases and the solid's free atoms are in each method, in Gaussians, with rev-vdW-DF2's vibrations. It has no spin–orbit coupling, whose lowering of a heavy atom would put deposition further downhill. No rate or simulation uses it. Against the tabulated enthalpies of 12 reductions of gaseous halides and oxides by H₂, the mean absolute error was 0.46 eV (20% of the mean size) in ωB97M-V, 0.55 (23%) in ωB97M(2) and 0.35 (15%) in CCSD(T). So ωB97M-V missed our pass mark (0.5 eV and 15%). On the 26 reactions by which the slabs' methods were checked, the mean absolute error was 0.72 eV (21% of the mean size) in ωB97M-V, 0.85 (25%) in ωB97M(2) and 0.32 (9.4%) in CCSD(T). On the 3 that burn ligands, the mean absolute error was 1.68 eV (2.7% of the mean size) in ωB97M-V, 1.68 (2.7%) in ωB97M(2) and 0.32 (2.1%) in CCSD(T) (on the 1 that gave a value). No scored case had Rh or Ir.", "enthalpy_at_25_°C_eV": {"ωB97M-V": -26.57, "ωB97M(2)": -25.91}}}, "doses": [{"dose": "RuF5", "sum": "[RuF5]2(g) + 5/2 Si* → 2 Ru(s) + 5/2 SiF4(g)", "steps": [{"step": "[RuF5]2(g) → 2 RuF5*", "rev-vdW-DF2": [-6.46, 0.0, 3.6, 3.3, 1.7], "r²SCAN+rVV10": [-6.91, 0.0, 3.6, 3.6, 3.3], "optB88-vdW": [-7.44, 0.0, 3.6, 3.4, 2.2], "RPBE": [-5.09, 0.0, 0.9, -1.3, -2.8]}, {"step": "RuF5* → RuF4* + F*", "times": "2", "rev-vdW-DF2": [-0.75, 0.56, 4.6, 5.6, 6.4], "r²SCAN+rVV10": [-0.25, 0.78, 2.2, 3.6, 4.7], "optB88-vdW": [-0.79, 0.89, 1.0, 2.7, 3.8], "RPBE": [-0.36, 0.99, -0.1, 1.8], "bonds_at_the_saddle": "Ru–F 2.70 Å", "log10_prefactor": 10.5}, {"step": "RuF4* → RuF3* + F*", "times": "2", "rev-vdW-DF2": [-0.65, 0.68, 6.3, 7.6, 8.5], "r²SCAN+rVV10": [-0.85, 0.4, 9.3, 10.0, 10.6], "optB88-vdW": [-0.42, 0.92, 3.8, 5.5, 6.7], "RPBE": [-0.82, 0.66, 6.6, 7.8, 8.7], "bonds_at_the_saddle": "Ru–F 2.73 Å", "log10_prefactor": 13.6}, {"step": "RuF3* → RuF2* + F*", "times": "2", "rev-vdW-DF2": [-0.41, 0.28, 10.5, 11.0, 11.3], "r²SCAN+rVV10": [-0.35, 0.47, 8.5, 9.3, 9.9], "optB88-vdW": [-0.52, 0.22, 11.1, 11.5, 11.8], "RPBE": [-0.44, 0.18, 11.6, 11.9, 12.1], "bonds_at_the_saddle": "Ru–F 2.77 Å", "log10_prefactor": 13.4}, {"step": "RuF2* → RuF* + F*", "times": "2", "rev-vdW-DF2": [-0.79, 0.35, 9.6, 10.3, 10.7], "r²SCAN+rVV10": [-0.63, 0.55, 7.5, 8.6, 9.3], "optB88-vdW": [-0.89, 0.36, 9.5, 10.2, 10.7], "RPBE": [-1.04, 0.21, 11.2, 11.5, 11.8], "bonds_at_the_saddle": "Ru–F 3.04 Å", "log10_prefactor": 13.4}, {"step": "RuF* → Ru* + F*", "times": "2", "rev-vdW-DF2": [0.17, 0.77, 4.2, 5.6, 6.6], "r²SCAN+rVV10": [0.04, 0.81, 3.7, 5.2, 6.3], "optB88-vdW": [0.02, 0.7, 4.9, 6.2, 7.1], "RPBE": [0.15, 0.85, 3.3, 4.9, 6.0], "bonds_at_the_saddle": "Ru–F 2.03 Å", "log10_prefactor": 12.4}, {"step": "Si* + F* → SiF*", "times": "5/2", "rev-vdW-DF2": [-0.93, 0.11, 11.2, 11.4, 11.6], "r²SCAN+rVV10": [-1.11, 0.18, 10.4, 10.8, 11.0], "optB88-vdW": [-0.78, 0.16, 10.7, 11.0, 11.2], "RPBE": [-0.97, 0.18, 10.5, 10.8, 11.0], "bonds_at_the_saddle": "F–Si 2.13 Å", "log10_prefactor": 12.4}, {"step": "SiF* + F* → SiF2*", "times": "5/2", "note": "Its lowest proposed path only rose, with no saddle, so the barrier is a lower bound for that path.", "rev-vdW-DF2": [-0.8, 0.05, 11.6, 11.7, 11.8], "r²SCAN+rVV10": [-0.88, 0.06, 11.6, 11.7, 11.8], "optB88-vdW": [-0.72, 0.07, 11.4, 11.6, 11.7], "RPBE": [-0.76, 0.12, 10.9, 11.1, 11.3], "log10_prefactor": 12.2}, {"step": "SiF2* + F* → SiF3*", "times": "5/2", "rev-vdW-DF2": [-0.6, 0.28, 9.6, 10.2, 10.5], "r²SCAN+rVV10": [-0.76, 0.3, 9.5, 10.1, 10.5], "optB88-vdW": [-0.55, 0.26, 9.9, 10.4, 10.7], "RPBE": [-0.62, 0.28, 9.6, 10.2, 10.5], "bonds_at_the_saddle": "Si–F 3.03 Å", "log10_prefactor": 12.7}, {"step": "SiF3* + F* → SiF4*", "times": "5/2", "note": "Its top is the highest of several saddles.", "rev-vdW-DF2": [0.3, 1.17, -0.1, 2.0, 3.6], "r²SCAN+rVV10": [0.22, 1.16, 0.0, 2.2, 3.7], "optB88-vdW": [0.38, 1.27, -1.2, 1.1, 2.8], "RPBE": [0.06, 1.37, -2.2, 0.3, 2.1], "bonds_at_the_saddle": "Si–F 2.13 Å", "log10_prefactor": 12.3}, {"step": "SiF4* → SiF4(g)", "times": "5/2", "rev-vdW-DF2": [0.2, 0.2, 13.0, 13.1, 13.1], "r²SCAN+rVV10": [0.27, 0.27, 12.4, 12.7, 12.9], "optB88-vdW": [0.28, 0.28, 12.3, 12.7, 12.9], "RPBE": [-0.1, 0.0, 13.0, 13.1, 13.1], "log10_prefactor": 14.9}, {"step": "Ru* → Ru(s)", "times": "2", "reaction_energy_eV": {"rev-vdW-DF2": -1.86, "r²SCAN+rVV10": -1.65, "optB88-vdW": -1.77, "RPBE": -1.63}}]}, {"dose": "SiH4", "sum": "2 Ru(s) + 11/2 SiH4(g) → Ru2Si3(s) + 11 H2(g) + 5/2 Si*", "steps": [{"step": "SiH4(g) → SiH4*", "times": "11/2", "rev-vdW-DF2": [-1.57, 0.0, 5.2, 5.1, 5.1], "r²SCAN+rVV10": [-1.78, 0.0, 5.2, 5.1, 5.1], "optB88-vdW": [-1.37, 0.0, 5.2, 5.1, 5.1], "RPBE": [-0.94, 0.0, 5.2, 5.1, 5.1]}, {"step": "SiH4* → SiH3* + H*, with no saddle by assumption", "times": "11/2", "note": "Many starts of SiH4* fell apart as they relaxed on the learned potential PET-MAD, so the simulation lets it split and rejoin with no saddle, beside any path that has one. DFT didn't test that.", "reaction_energy_eV": {"rev-vdW-DF2": 0.0, "r²SCAN+rVV10": 0.05, "optB88-vdW": -0.03, "RPBE": 0.03}}, {"step": "SiH3* → SiH2* + H*", "times": "11/2", "rev-vdW-DF2": [0.3, 0.61, 7.8, 8.9, 9.6], "r²SCAN+rVV10": [0.36, 0.72, 6.7, 7.9, 8.8], "optB88-vdW": [0.3, 0.64, 7.5, 8.6, 9.4], "RPBE": [0.33, 0.67, 7.2, 8.4, 9.2], "bonds_at_the_saddle": "Si–H 3.53 Å", "log10_prefactor": 14.2}, {"step": "SiH2* → SiH* + H*", "times": "11/2", "rev-vdW-DF2": [0.11, 0.44, 9.3, 10.0, 10.5], "r²SCAN+rVV10": [0.06, 0.43, 9.4, 10.1, 10.6], "optB88-vdW": [0.2, 0.55, 8.2, 9.1, 9.7], "RPBE": [0.21, 0.57, 8.0, 9.0, 9.6], "bonds_at_the_saddle": "Si–H 3.46 Å", "log10_prefactor": 13.9}, {"step": "SiH* → Si* + H*", "times": "11/2", "rev-vdW-DF2": [0.17, 0.42, 9.6, 10.3, 10.8], "r²SCAN+rVV10": [0.28, 0.58, 8.0, 9.0, 9.7], "optB88-vdW": [0.19, 0.46, 9.2, 9.9, 10.5], "RPBE": [0.26, 0.51, 8.6, 9.5, 10.1], "bonds_at_the_saddle": "Si–H 2.82 Å", "log10_prefactor": 14.0}, {"step": "Ru(s) + Si* → RuSi(s)", "times": "2", "reaction_energy_eV": {"rev-vdW-DF2": -1.31, "r²SCAN+rVV10": -1.58, "optB88-vdW": -1.2, "RPBE": -1.47}}, {"step": "2 RuSi(s) + Si* → Ru2Si3(s)", "reaction_energy_eV": {"rev-vdW-DF2": -0.74, "r²SCAN+rVV10": -0.75, "optB88-vdW": -0.87, "RPBE": -0.83}}, {"step": "2 H* → H2*", "times": "11", "rev-vdW-DF2": [0.1, 0.2, 10.9, 11.2, 11.5], "r²SCAN+rVV10": [0.07, 0.17, 11.2, 11.5, 11.7], "optB88-vdW": [0.12, 0.24, 10.4, 10.8, 11.2], "RPBE": [0.05, 0.16, 11.3, 11.6, 11.8], "bonds_at_the_saddle": "H–H 1.32 Å", "log10_prefactor": 12.9}, {"step": "H2* → H2(g)", "times": "11", "rev-vdW-DF2": [0.35, 0.35, 11.5, 12.1, 12.4], "r²SCAN+rVV10": [0.48, 0.48, 10.1, 10.9, 11.4], "optB88-vdW": [0.26, 0.26, 12.5, 12.8, 13.1], "RPBE": [0.13, 0.13, 13.0, 13.1, 13.1], "log10_prefactor": 15.1}]}]}, "competing_reactions": {"fastest_steps_of_each_reactant_and_ligand": {"RuF5*": [{"step": "RuF5* → RuF4* + F*", "values": "as above"}, {"step": "RuF5* + Si* → RuF4* + SiF*", "rev-vdW-DF2": [-1.68, 0.61, 3.2, 4.3, 5.1], "r²SCAN+rVV10": [-1.36, 0.8, 1.0, 2.6, 3.6], "optB88-vdW": [-1.57, 0.88, 0.2, 1.9, 3.0], "RPBE": [-1.33, 1.11, -2.2, -0.1, 1.3], "bonds_at_the_saddle": "Ru–F 2.05 Å, F–Si 2.70 Å", "log10_prefactor": 9.6}, {"step": "RuF5* + SiH3* → RuF4* + SiH3F*", "note": "In DFT further bonds parted beyond its top.", "rev-vdW-DF2": [-1.38, 0.89, 0.5, 2.1, 3.2], "r²SCAN+rVV10": [-1.03, 1.19, -2.8, -0.6, 0.9], "optB88-vdW": [-1.22, 1.2, -2.9, -0.7, 0.9], "RPBE": [-0.92, 1.5, -6.1, -3.3, -1.4], "bonds_at_the_saddle": "Ru–F 1.98 Å, F–Si 2.82 Å", "log10_prefactor": 9.9}, {"step": "RuF5* → RuF5(g)", "rev-vdW-DF2": [4.15, 4.15, -27.5, -19.9, -14.7], "r²SCAN+rVV10": [4.54, 4.54, -31.6, -23.4, -17.6], "optB88-vdW": [4.68, 4.68, -33.1, -24.5, -18.6], "RPBE": [3.16, 3.16, -17.0, -11.2, -7.3], "log10_prefactor": 16.6}], "SiH4*": [{"step": "SiH4* → SiH3* + H*, with no saddle by assumption", "values": "as above"}, {"step": "SiH4* → SiH3* + H*", "rev-vdW-DF2": [0.0, 0.35, 10.1, 10.7, 11.2], "r²SCAN+rVV10": [0.05, 0.44, 9.2, 9.9, 10.5], "optB88-vdW": [-0.03, 0.36, 10.1, 10.7, 11.2], "RPBE": [0.03, 0.41, 9.6, 10.3, 10.8], "bonds_at_the_saddle": "Si–H 3.26 Å", "log10_prefactor": 13.9}, {"step": "SiH4* + F* → SiH3* + HF*", "rev-vdW-DF2": [0.86, 1.25, 0.5, 2.7, 4.3], "r²SCAN+rVV10": [0.96, 1.35, -0.6, 1.8, 3.5], "optB88-vdW": [0.97, 1.38, -1.0, 1.5, 3.3], "RPBE": [0.7, 1.36, -0.7, 1.7, 3.4], "bonds_at_the_saddle": "Si–H 2.30 Å, H–F 1.41 Å", "log10_prefactor": 13.7}, {"step": "SiH4* → SiH4(g)", "rev-vdW-DF2": [1.57, 1.57, -0.4, 2.4, 4.4], "r²SCAN+rVV10": [1.78, 1.78, -2.7, 0.5, 2.8], "optB88-vdW": [1.37, 1.37, 1.7, 4.2, 5.9], "RPBE": [0.94, 0.94, 6.3, 7.9, 9.1], "log10_prefactor": 16.2}]}, "the_precursor_alone": {"gases_given_off_less_taken_up_per_nm2": {"RuF5(g)": -11, "SiF4(g)": 7.5, "RuF4(g)": 2.0, "[RuF5]2(g)": -0.13}, "left_on_each_nm2": {"F*": 17}, "doubt": "On a real face they may stay, or react in another way.", "one_of_its_routes": "RuF5(g) → RuF4(g) + F*", "steps": [{"step": "RuF5(g) → RuF5*", "rev-vdW-DF2": [-4.15, 0.0, 1.9, 3.3, 3.7], "r²SCAN+rVV10": [-4.54, 0.0, 0.1, 2.0, 3.2], "optB88-vdW": [-4.68, 0.0, 1.5, 3.7], "RPBE": [-3.16, 0.0, 3.8, 3.7, 3.7]}, {"step": "RuF5* → RuF4* + F*", "values": "as above"}, {"step": "RuF4* → RuF4(g)", "rev-vdW-DF2": [3.77, 3.77, -20.2, -13.4, -8.6], "r²SCAN+rVV10": [3.48, 3.48, -17.1, -10.8, -6.4], "optB88-vdW": [4.17, 4.17, -24.4, -16.8, -11.6], "RPBE": [2.31, 2.31, -4.6, -0.5, 2.4], "log10_prefactor": 19.8}]}, "by_thermodynamics": {"RuF5": {"reaction": "5/2 RuSi(s) + [RuF5]2(g) → 9/2 Ru(s) + 5/2 SiF4(g)", "electronic energy, and free energy at 200, 300 and 400 °C with each gas at 1 bar, in eV": {"rev-vdW-DF2": [-16.35, -17.28, -17.48, -17.66], "r²SCAN+rVV10": [-16.0, -16.94, -17.13, -17.31], "optB88-vdW": [-16.63, -17.57, -17.76, -17.94], "RPBE": [-15.63, -16.57, -16.76, -16.94]}}, "SiH4": {"reaction": "2 RuSi(s) + SiH4(g) → Ru2Si3(s) + 2 H2(g)", "electronic energy, and free energy at 200, 300 and 400 °C with each gas at 1 bar, in eV": {"rev-vdW-DF2": [-0.82, -1.31, -1.4, -1.49], "r²SCAN+rVV10": [-0.67, -1.16, -1.25, -1.34], "optB88-vdW": [-0.82, -1.3, -1.39, -1.49], "RPBE": [-0.56, -1.05, -1.14, -1.23]}}}}, "simulated_growth": {"about": "Simulated every 25 °C. Growth is the metal's atoms a nm² in the last cycle, and counts from 0.15. That deposit may then still be changing, by tenfold or more. What one reactant deposits otherwise is named at about that share, and etching is a net loss of the metal. Such rates assume an endless supply of gas. Self-limited growth needn't be saturated, since the cycle may clear the residues that stop a reactant by itself. A window is where growth is self-limited, the metal's share of the deposit is within 9 at.% of the film's, the precursor doesn't go on depositing with its residues, and no foreign solid is named. One is named only if it's favoured at the end of every dose (in unlimited growth, of the precursor's), among the elements and the incomplete set of compounds, nearly all binary, that were calculated. The face also has to hold over one atom a nm² of each of its foreign elements, even if only in whole ligands, so a solid may be favoured within a window too. Of several, the one that gains most for each of its atoms is named, though another may be more stable. All four functionals put every checked deposition from a halide, a carbonyl or RuO4 too far uphill, by about half of its enthalpy's mean size, so a lack of growth, or etching, may be false even where they agree.", "doubt": "That rate is an upper bound, and the pressure can be several powers of ten off, so any etching, onset or end of growth there is unsure. Near or below the simulated amounts of F*, DFT's layers rebuild the face or react, so their saturation is unsure, and a real face may go on reacting.", "rev-vdW-DF2": {"outcomes": {"50 to 650 °C": "self-limited growth, off the film's composition; a dose converts or removes nearly all of the main solid within reach, so the amounts may depend on that assumed depth"}, "°C": [100, 150, 250, 350], "Ru in a cycle": [12, 12, 12, 9.9, 10, 12, 20], "Si in a cycle": [19, 19, 18, 15, 15, 17, 30], "Ru from the precursor alone": [0, 0, 0, 0, 0, 0, 0]}, "r²SCAN+rVV10": {"outcomes": {"50 to 100 °C": "self-limited growth, off the film's composition", "125 to 650 °C": "self-limited growth, off the film's composition; a dose converts or removes nearly all of the main solid within reach, so the amounts may depend on that assumed depth"}, "°C": [100, 150, 250, 350], "Ru in a cycle": [10, 12, 12, 11, 11, 7.1, 9.5], "Si in a cycle": [16, 17, 17, 17, 16, 11, 14], "Ru from the precursor alone": [0, 0, 0.011, 0, 0, 0, 0]}, "optB88-vdW": {"outcomes": {"50 °C": "no growth of RuSi", "75 to 150 °C": "self-limited growth, off the film's composition", "175 to 250 °C": "self-limited growth, off the film's composition; a dose converts or removes nearly all of the main solid within reach, so the amounts may depend on that assumed depth", "275 to 300 °C": "no growth of RuSi; a dose converts or removes nearly all of the main solid within reach, so the amounts may depend on that assumed depth", "325 to 650 °C": "self-limited growth, off the film's composition; a dose converts or removes nearly all of the main solid within reach, so the amounts may depend on that assumed depth"}, "°C": [100, 150, 250, 350], "Ru in a cycle": [1.9, 10, 19, 0.16, 0.1, 0.29, 1.3], "Si in a cycle": [2.8, 16, 28, 0.23, 0.16, 0.44, 1.9], "Ru from the precursor alone": [0.027, 0, 0, 0, 0, 0, 0], "at_50_°C_where_the_cycles_give_no_growth": {"left_on_each_nm2": {"Si*": 14, "RuF5*": 4.1}, "most_limiting_step": "RuF5* → RuF4* + F*, in the dose and purge of SiH4. Its barrier on the bare face is 0.89 eV. Made ten times faster both ways, it raises the growth a few cycles later from 0.032 to 0.3, the most of 18 tried that pile up no residue."}}, "RPBE": {"outcomes": {"50 to 100 °C": "no growth of RuSi", "125 to 225 °C": "self-limited growth, off the film's composition", "250 °C": "self-limited growth, off the film's composition; a dose converts or removes nearly all of the main solid within reach, so the amounts may depend on that assumed depth", "275 to 400 °C": "no growth of RuSi; a dose converts or removes nearly all of the main solid within reach, so the amounts may depend on that assumed depth", "425 to 650 °C": "self-limited growth, off the film's composition; a dose converts or removes nearly all of the main solid within reach, so the amounts may depend on that assumed depth"}, "°C": [100, 150, 250, 350], "Ru in a cycle": [0, 1.9, 0.58, 0, 0.021, 0.09], "Si in a cycle": [0, 2.8, 4.7, 0.87, 0.0062, 0.032, 0.14], "Ru from the precursor alone": [0, 0, 0, 0, 0, 0, 0], "at_100_°C_where_the_cycles_give_no_growth": {"left_on_each_nm2": {"Si*": 14, "RuF5*": 3.3}, "most_limiting_step": "RuF5* → RuF4* + F*, in the dose and purge of SiH4. Its barrier on the bare face is 0.99 eV. Made ten times faster both ways, it raises the growth a few cycles later from 8.9e-06 to 0.44, the most of 20 tried that pile up no residue."}}, "rev-vdW-DF2, if every adsorbate crowds every other": {"50 °C": "self-limited growth, off the film's composition", "75 to 375 °C": "no growth of RuSi", "400 to 500 °C": "self-limited growth, off the film's composition; a dose converts or removes nearly all of the main solid within reach, so the amounts may depend on that assumed depth", "525 to 625 °C": "no growth of RuSi", "650 °C": "self-limited growth, off the film's composition; a dose converts or removes nearly all of the main solid within reach, so the amounts may depend on that assumed depth"}, "rev-vdW-DF2, if a metal atom can join or leave the film with one halogen, as at a kink": {"50 to 650 °C": "self-limited growth, off the film's composition; a dose converts or removes nearly all of the main solid within reach, so the amounts may depend on that assumed depth"}}, "one_simulated_cycle": {"about": "Cycle 3 of rev-vdW-DF2's simulation at 225 °C, on each nm². Only the largest amounts are given.", "doses": [{"dose": "RuF5", "gases_given_off_less_taken_up": {"RuF4(g)": 51, "[RuF5]2(g)": -30, "SiF4(g)": 21, "SiF2(g)": 2.3, "RuF5(g)": -1.2, "[RuF5]3(g)": -0.13}, "left_after_its_purge": {"F*": 17}, "change_in_solids": {"Ru(s)": 17, "Ru2Si3(s)": -3.0}}, {"dose": "SiH4", "gases_given_off_less_taken_up": {"H2(g)": 89, "SiH4(g)": -46, "SiHF3(g)": 5.0, "SiH2F2(g)": 0.78, "SiF2(g)": 0.025}, "left_after_its_purge": {"Si*": 14}, "change_in_solids": {"Ru(s)": -17, "Ru2Si3(s)": 8.6}}]}, "simulated_window_up_to_400_°C": {"rev-vdW-DF2": "none", "r²SCAN+rVV10": "none", "optB88-vdW": "none", "RPBE": "none", "agreement": "No functional has one.", "rev-vdW-DF2, if every adsorbate crowds every other": "none", "rev-vdW-DF2, if the steps whose tops weren't found have no barrier": "none", "rev-vdW-DF2, if a metal atom can join or leave the film with one halogen, as at a kink": "none", "self-limited growth, without the window's other conditions": {"rev-vdW-DF2": "50 to 400 °C", "r²SCAN+rVV10": "50 to 400 °C", "RPBE": "125 to 250 °C"}}}